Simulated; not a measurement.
{"formula": "Hf3C2N", "space_group": "P-3m1", "property": "phonon-limited electrical resistivity", "method": {"name": "Harmonic phonons and their coupling to the electrons by linear response in r²SCAN, without spin–orbit coupling, and then the Boltzmann equation, whose result our own script scales to the converged plasma energy", "program": "dft", "known_error": "In our tests it gave 0.35 to 1.6 times the measured resistivities of 37 compounds, and typically 0.85 times."}, "notes": ["The mesh of phonons stands for a supercell 14 Å wide. The electrons' smearing of 0.4 eV, with which the phonons were calculated, can hide a weak charge-density wave. For the sums over the Fermi surface, the phonons and their coupling were interpolated onto a much denser mesh.", "The resistivity that is given without an axis is the inverse of the conductivity's mean over directions, the mean free path is a mean too, and the plasma energy a root mean square.", "The wire is a square one along the best of three directions at right angles, whose walls scatter every electron diffusely. Wires in other directions may differ: in our two tests on cubic metals, they gave up to 7% more in NiAl, and about twice as much in ReO₃.", "In our tests on 20 superconductors, λ in r²SCAN was typically 1.5 times the value inferred from experiment."], "caution": "Some of these results are doubtful; see the notes after them.", "structure": {"cell": {"a": 3.258, "c": 7.98}, "sites": [["Hf", "1a", 0, 0, 0], ["Hf", "2d", "1/3", "2/3", 0.3286], ["C", "2d", "1/3", "2/3", 0.8281], ["N", "1b", 0, 0, 0.5]], "relaxed_in": "r²SCAN", "starting_structure": "a calculated one, made by putting other elements into a structure from the Materials Project or the Crystallography Open Database and relaxing it with the learned potential PET-OMat"}, "values": {"resistivity_300K_microohm_cm": 10, "resistivity_by_axis_300K_microohm_cm": {"a": 8.7, "c": 15}, "resistivity_rise_300K_percent_per_K": 0.48, "resistivity_77K_microohm_cm": 0.92, "resistivity_of_8nm_wire_along_best_of_three_axes_300K_microohm_cm": 26, "current_weighted_mean_free_path_300K_nm": 16, "drude_lifetime_300K_fs": 16, "electronic_thermal_conductivity_by_wiedemann_franz_300K_W_per_m_K": 72, "plasma_energy_eV": 5.5, "plasma_energy_by_axis_eV": {"a": 6.0, "c": 4.3}, "root_mean_square_fermi_speed_1e6_m_per_s": 0.98, "states_of_both_spins_at_fermi_level_per_eV_per_atom": 0.15, "electron_phonon_coupling_lambda": 0.29, "transport_electron_phonon_coupling": 0.34, "phonon_energy_below_which_half_of_the_transport_coupling_lies_meV": 26, "phonon_energy_below_which_half_of_the_resistivity_at_77K_lies_meV": 18}, "ground_state": {"method": "r²SCAN", "program": "dft", "energy_above_hull_meV_per_atom": 7, "magnetic_order": "none"}, "notes_on_the_results": {"notes": ["In μΩ cm, the resistivity is 1207 times the transport coupling, λ_tr, over the square of the plasma energy in eV, times 0.77 for how fully 300 K excites the phonons, and times 0.96 for the rest: the current favours the states that scatter least, and the bands change within kT of the Fermi level. The rise with temperature and the value at 77 K are by Ziman's formula, which at 77 K lay 10 to 80% above the full Boltzmann equation in our tests.", "The mean free path isn't scaled to the converged plasma energy, and its convergence with the mesh for the Fermi surface wasn't checked. With an eighth of the points on the mesh for the Fermi surface, the resistivity comes out within 1%, and the wire's differs by under 1%. The full mesh's density of states is within 3% of the converged one. The phonons' own mesh wasn't refined. At q = (0, 0, 0.5) and q = (0.5, 0, 0.5) in the reciprocal axes of the cell that is given, where a distortion would double the primitive cell, the phonons are merely interpolated, so an instability there could be missed.", "The remaining notes are on the crystal's structure and ground state.", "The crystal lies 7 meV per atom above another structure of this formula, one from Alexandria in space group Immm."]}, "run_times": {"this_property": ["r²SCAN single point, 2 runs (6 atoms): 3 s (144 k-points) and 16 s (1,125 k-points) on 4 vCPUs.", "r²SCAN relaxation (6 atoms, 576 k-points, 4 steps): 8 s on 4 vCPUs (AMD EPYC).", "r²SCAN DFPT electron–phonon coupling with its ground state, Boltzmann resistivity and Eliashberg equations (6 atoms, 288 k-points, 36-point q-mesh, 7,776-point fine k- and q-mesh): 38 min on 60 vCPUs (Intel Xeon).", "Together these used 38 vCPU-hours."]}}